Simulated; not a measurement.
{"formula": "YRuP", "space_group": "Pnma", "property": "orbital make-up of the electronic states", "method": {"name": "r²SCAN, with Löwdin's projections of the states", "program": "our DFT code", "known_error": "In our tests on 61 crystals, our DFT code and VASP agreed within 0.05 eV on a centre and 1 point on a share nine times in ten, but another choice of orbitals often changes a share by 10 to 60% of itself, and typically moves a centre by 0.1 eV, or by 0.3 for an early metal's d and 0.7 for a metal's p."}, "notes": ["Our DFT code projects the states on free atoms' orbitals, made orthogonal by Löwdin's method, and our own script averages over energy, so counts and shares are approximate.", "A shell's centre is the mean energy of the middle 80% of its filled states, over all its element's atoms, and its marks are the means around their 10% and 90% points. Its count includes its share of the bonds, so a formally empty shell has one too.", "Energies are from the Fermi level, and states are counted down to −12 eV, or −17 for Y 4d and P 3p. A shell may have gaps between its marks, so its centre is a mean and needn't be a level. Weight in a distant band can pull a mark far out, and the centre too.", "Densities of states are of both spins, and are converged to about 5%, except beside narrow peaks and in dips. Those at the Fermi level are averaged over about 0.1 eV, so beside a steep edge they take in its tail.", "The rest of the states lies in shells that aren't named, such as most elements' outer s, or in no orbital, as between the atoms. Most metals' empty p shells aren't projected on, so their neighbours' counts and shares take in part of that weight.", "The d shell of Y is wide enough to take in part of the neighbours' states, so its weight in the filled states and at the Fermi level can be too high."], "structure": {"cell": {"a": 6.684, "b": 4.082, "c": 7.503}, "sites": [["Y", "4c", 0.0113, 0.25, 0.1872], ["Ru", "4c", 0.1494, 0.25, 0.5615], ["P", "4c", 0.2922, 0.25, 0.8905]], "relaxed_in": "r²SCAN", "starting_structure": "a calculated one from the Alexandria database"}, "values": {"filled_shells": {"Y 4d": {"electrons_per_atom": 2.2, "centre_eV": -2.67, "lower_mark_eV": null, "upper_mark_eV": -0.5}, "Ru 4d": {"electrons_per_atom": 7.5, "centre_eV": -2.41, "lower_mark_eV": -5.1, "upper_mark_eV": -0.7}, "P 3p": {"electrons_per_atom": 3.6, "centre_eV": -4.4, "lower_mark_eV": -5.7, "upper_mark_eV": -1.5}}, "states_at_the_fermi_level_per_eV_per_atom": 0.38, "mean_states_per_eV_per_atom_in_ranges_from_the_fermi_level": {"−1.5 to 0 eV": 0.85, "−0.3 to 0 eV": 0.44, "0 to 0.3 eV": 0.4, "0 to 1.5 eV": 0.45}, "shares_at_the_fermi_level_percent": {"Ru 4d": 48, "Y 4d": 31, "P 3p": 14, "the rest": 7}, "states_at_the_fermi_level_per_eV_per_atom_of_its_element": {"Y 4d": 0.35, "Ru 4d": 0.54, "P 3p": 0.15}}, "ground_state": {"method": "r²SCAN", "program": "our DFT code", "energy_above_hull_meV_per_atom": 119, "magnetic_order": "none"}, "notes_on_the_results": {"notes": ["Part of Y 4d lies far down, among the s bands, which pull its lower mark down to −8.2 eV, so that isn't given as a value.", "Within 1.5 eV of the Fermi level the density of states, per eV and atom and averaged over about 0.1 eV, is highest (1.51) at −0.90 eV. It stays above half of that from −2.18 to −0.53 eV, which reaches beyond those 1.5 eV. Within 1.5 eV of the Fermi level it is lowest (0.13) at the upper end of that range.", "The remaining notes are on the crystal's structure and ground state.", "Another structure of this formula, one built by analogy with a form of ScRuP, in space group P-62m, lies 52 meV per atom below the crystal."]}, "run_times": {"this_property": ["Our DFT code, r²SCAN single point with density of states (12 atoms, 270 k-points, 1,440-point k-mesh for the density of states): 62 s on 16 vCPUs (Intel Xeon)."]}}